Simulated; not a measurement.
{"formula": "Ba2GaAl4Ge3", "space_group": "P-4m2", "property": "plasma frequency and Fermi velocity", "method": {"name": "r²SCAN", "program": "The DFT code and BoltzTraP2 26.3.1", "known_error": "In our tests on 28 metals, its plasma frequencies missed the measured ones by 13% in the median and were mostly too high, most of all in the magnets Fe and FeSn, at 1.7 and 2.6 times the measured."}, "notes": ["BoltzTraP2 interpolated the bands from 594 irreducible k-points. The sums over the Fermi surface are at 300 K, without spin–orbit coupling. The plasma frequency is Drude's, unscreened. All electrons are taken to have one mean free path λ, which isn't calculated. Correlations that make electrons heavier are left out."], "structure": {"cell": {"a": 4.738, "c": 10.242}, "sites": [["Ba", "2g", 0, 0.5, 0.2426], ["Ga", "1a", 0, 0, 0], ["Al", "1c", 0.5, 0.5, 0.5], ["Al", "1d", 0, 0, 0.5], ["Al", "2g", 0, 0.5, 0.8809], ["Ge", "1b", 0.5, 0.5, 0], ["Ge", "2g", 0, 0.5, 0.6213]], "relaxed_in": "r²SCAN", "starting_structure": "a calculated one from the Alexandria database"}, "values": {"plasma_frequency_eV": 4.99, "rms_fermi_velocity_1e5_m_per_s": 8.39, "resistivity_times_mean_free_path_1e-16_ohm_m2": 18.2, "lowest_plasma_frequency_eV": 1.35, "highest_plasma_frequency_eV": 6.04, "resistivity_times_mean_free_path_along_best_axis_1e-16_ohm_m2": 12.8, "resistivity_times_mean_free_path_along_worst_axis_1e-16_ohm_m2": 129}, "ground_state": {"method": "r²SCAN", "program": "dft", "energy_above_hull_meV_per_atom": 104, "magnetic_order": "none"}, "notes_on_the_results": {"notes": ["The plasma frequency is 6.04 eV in the ab plane and 1.35 along c, with a root mean square of 4.99. On their own k-mesh, these sums have 0.31 states per eV and atom at the Fermi level.", "The resistivity times λ is 12.8 × 10⁻¹⁶ Ω m² in the ab plane and 129 along c, with a harmonic mean of 18.2."]}, "run_times": {"this_property": ["r²SCAN single point with band energies (10 atoms, 196 k-points, bands at 40 k-points): 19 s on 4 vCPUs (AMD EPYC).", "r²SCAN single point with band energies, 6 runs (10 atoms, 196 k-points): from 10 s (bands at 105 k-points) to 22 s (bands at 594 k-points) on 16 vCPUs (AMD EPYC), summing to 95 s.", "BoltzTraP2, band interpolation and Boltzmann transport, 4 runs (10 atoms): from 6 s (5 bands, 40 irreducible k-points) to 9 s (6 bands, 594 irreducible k-points) on 4 vCPUs (Intel Xeon), summing to 31 s.", "Together these used 29 vCPU-minutes."]}}